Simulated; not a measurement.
{"material": "amorphous SiO₂/largely crystalline HfO₂ with an oxide layer of 75% Ag and 25% Mo", "family": "dipole layers between amorphous silica and largely crystalline hafnia", "design": {"dopant": "Mo", "codopant": "Ag", "share": 75}, "added_cations_1e14_per_cm2": {"Ag": 5.44, "Mo": 1.81}, "method": "Learned potentials made this structure. NEP89 quenched the two films, and PET-MAD relaxed them, and then, with every mass set to 25 u, melted the middle of the stack at 5000 K, held it at 3200 K for 4.5 ps, cooled it to 1400 K in 9 ps and then to 100 K, and relaxed it. r²SCAN at 500 eV (PAW, Γ point, dipole correction) then relaxed it for up to 12 steps, towards 0.12 eV/Å. Atoms tagged 0 stayed where the potentials put them, and those tagged 2 moved as one body. The undoped stacks' and crystalline oxides' values were calculated beforehand in the DFT code, with the same PAW files. A threshold shift is the vacuum step of a blank, which is the same stack with a layer of HfO₂, less this stack's.", "check_against_measurements": "This method missed its check: for six elements, differences between mean shifts were 0.32 V off, where 0.25 was allowed and predicting no change gives 0.44. That supports a large change's direction, and not its size. The other quantities are unchecked. No measured shift was compared for Ag. No measured shift was compared for Mo.", "limits": "There is no silicon channel, gate metal or fixed charge, and the layer was put at the interface by hand. The potentials have no explicit long-range electrostatics. PET-MAD's energies favour large dipoles more than r²SCAN's do, so it probably exaggerates differences between layers. The slab's free faces can set its gap. The melt's height is fixed by an assumed volume for each oxide, which the added thickness mostly repeats.", "note": "This is one small glass. Its step scatters from glass to glass by 0.6 to 1.2 V, depending on the layer, so only the mean of many is a prediction. A state's shares are as the DFT code divides it among the atoms, and another division would give other shares.", "zero_of_the_shifts": "The blank only adds HfO₂ to HfO₂, which should shift nothing, yet its vacuum step lies 0.26 ± 0.05 V from that of the stack with no layer, for an unknown cause. So the zero of these shifts is unsure by about that much, and those from the blank were mostly more negative than the measured ones.", "threshold_shift_of_all_cells_V": {"mean": -0.892, "standard_error": 0.084, "cells": 124, "mean_from_the_stack_with_no_layer": -0.617}, "r2SCAN": {"vacuum_step_hafnia_less_silica_eV": -0.09, "slab_gap_eV": 2.067, "highest_filled_state_shares": {"O": 0.91, "Si": 0.0, "Hf": 0.05, "Ag": 0.04, "Mo": 0.0}, "lowest_empty_state_shares": {"O": 0.35, "Si": 0.01, "Hf": 0.02, "Ag": 0.55, "Mo": 0.06}, "threshold_shift_V": -1.338, "largest_force_left_eV_per_angstrom": 0.081, "dopants": {"Ag": {"effective_coordination_number": 2.4, "oxygen_bond_angstrom": 2.246, "share_of_its_oxygens_on_Si": 0.27, "share_of_its_oxygens_on_Hf": 0.45}, "Mo": {"effective_coordination_number": 4.14, "oxygen_bond_angstrom": 1.816, "share_of_its_oxygens_on_Si": 0.0, "share_of_its_oxygens_on_Hf": 0.56}}, "Si_O_Si_bridges": 47, "oxygens_on_one_Si": 2, "O_O_bonds": 0}, "structure_from_the_learned_potentials": {"cell_angstrom": [10.5, 10.5, 29.0], "elements": "O Si Si Si O O O Si O O O Si Si O Si O Si Si Si O Si O O Si O O O Si Si O O O O O Si O O Si O O Si O O O O Si O O Si O O O O Si O Si O O O Si Si O O Si O O O O O O O O O O O O O O O Hf O O O Hf O O O Hf O O Hf O Hf O O O O Hf O O O Hf O O Hf O O Hf Hf Hf O O O Hf O Hf O O O O O Hf Hf Hf Hf O O O Hf Hf O O Hf O O O Hf Hf Hf O Hf O O O Ag Ag Ag O Mo O O Mo O Ag Ag O O O O Ag O", "tags": "00111100000110111001000110100110001110100111110011010100111110001101111012212111111212121221211121122221122121122121221212122111122212221121222111111111111111111", "positions_angstrom": [[3.377, 3.662, 5.804], [4.443, 4.417, 6.788], [6.968, 6.322, 8.945], [2.475, 10.188, 11.891], [7.027, 6.779, 14.565], [9.792, 7.344, 11.863], [4.053, 10.207, 8.253], [3.452, 9.07, 7.25], [10.32, 10.194, 5.618], [0.429, 7.787, 6.901], [9.6, 4.135, 7.116], [4.238, 8.456, 13.509], [4.798, 10.284, 9.737], [0.727, 4.237, 5.161], [3.668, 3.281, 12.103], [5.459, 8.984, 10.515], [0.731, 7.619, 11.187], [1.226, 7.245, 8.25], [0.24, 4.218, 8.234], [2.233, 3.06, 11.327], [5.361, 7.169, 6.733], [0.87, 9.965, 8.073], [9.397, 2.346, 5.127], [6.516, 8.944, 11.782], [0.751, 1.308, 9.937], [4.699, 8.564, 6.346], [7.969, 2.37, 10.632], [9.644, 3.925, 5.529], [10.428, 0.563, 8.748], [1.447, 9.011, 11.553], [8.94, 0.211, 9.414], [4.219, 6.012, 6.666], [7.773, 5.666, 7.76], [6.551, 6.678, 5.741], [0.981, 2.064, 11.361], [4.725, 3.327, 10.862], [10.018, 3.852, 9.629], [0.819, 9.331, 6.573], [4.028, 2.3, 13.303], [2.749, 7.837, 8.088], [1.814, 3.294, 6.007], [8.159, 6.957, 9.805], [1.464, 0.887, 12.406], [3.248, 9.74, 13.232], [1.497, 3.582, 16.391], [3.224, 6.073, 11.782], [6.019, 4.172, 6.396], [0.948, 5.666, 8.346], [7.651, 0.787, 10.271], [6.129, 0.759, 9.595], [9.992, 1.498, 7.495], [7.218, 7.494, 12.006], [1.41, 1.772, 5.597], [4.676, 4.508, 9.75], [2.364, 9.515, 6.122], [7.235, 5.285, 6.251], [4.004, 7.355, 12.356], [3.528, 0.172, 10.745], [0.543, 7.762, 9.606], [9.082, 3.542, 10.933], [8.434, 6.626, 11.363], [4.112, 3.984, 8.313], [5.928, 7.349, 8.261], [10.37, 1.303, 5.913], [6.164, 5.145, 9.706], [10.156, 2.802, 11.935], [1.483, 3.366, 7.605], [7.504, 10.236, 11.544], [1.648, 6.396, 11.696], [8.523, 4.975, 11.522], [3.701, 5.698, 10.281], [8.346, 4.826, 5.134], [8.536, 5.394, 16.411], [3.453, 5.352, 22.055], [10.452, 0.101, 22.052], [8.571, 1.393, 20.127], [6.952, 7.879, 21.865], [1.962, 6.181, 16.645], [3.392, 1.685, 18.228], [3.26, 7.943, 19.776], [5.225, 6.941, 20.184], [1.705, 1.541, 20.215], [1.557, 9.325, 20.276], [10.453, 3.878, 23.441], [2.086, 10.287, 16.593], [8.701, 2.584, 23.812], [10.061, 3.763, 17.936], [1.702, 1.214, 22.335], [7.124, 3.797, 14.513], [5.202, 7.836, 23.821], [3.453, 3.876, 23.438], [3.9, 7.932, 14.958], [5.204, 1.213, 22.335], [4.088, 7.258, 17.98], [7.041, 6.759, 18.229], [6.866, 1.663, 18.098], [3.451, 2.625, 21.852], [8.437, 0.234, 18.33], [5.214, 1.5, 20.188], [1.706, 5.024, 23.872], [3.452, 0.098, 22.049], [8.702, 6.47, 22.352], [1.702, 2.584, 23.806], [8.7, 3.929, 20.066], [3.329, 8.652, 16.73], [8.703, 10.281, 23.869], [10.453, 5.354, 22.06], [7.172, 7.978, 19.736], [10.452, 9.133, 23.448], [1.823, 0.1, 18.663], [1.814, 6.639, 20.265], [5.202, 2.583, 23.807], [10.445, 2.629, 21.854], [8.706, 5.287, 18.531], [5.203, 5.023, 23.871], [0.22, 7.825, 19.64], [10.444, 7.88, 21.866], [8.7, 7.838, 23.827], [9.054, 8.962, 19.099], [6.951, 2.627, 21.852], [5.097, 4.081, 19.929], [8.702, 1.217, 22.338], [6.869, 2.9, 19.764], [5.205, 6.465, 22.349], [6.954, 3.876, 23.44], [6.618, 9.71, 18.919], [8.36, 0.162, 16.326], [10.435, 0.969, 18.359], [5.153, 0.556, 18.286], [3.453, 9.132, 23.444], [6.954, 5.352, 22.057], [1.704, 10.279, 23.866], [10.349, 2.673, 19.687], [5.201, 10.279, 23.867], [1.7, 7.837, 23.819], [8.704, 5.025, 23.873], [5.251, 5.55, 18.427], [3.317, 3.033, 19.727], [6.953, 9.131, 23.447], [1.47, 3.954, 19.557], [1.703, 6.466, 22.349], [6.953, 0.099, 22.052], [3.45, 7.877, 21.864], [8.774, 6.69, 20.206], [7.586, 1.912, 15.382], [1.733, 0.743, 14.757], [10.21, 2.087, 16.221], [3.33, 4.61, 18.218], [7.028, 5.297, 15.477], [3.527, 4.799, 12.734], [1.669, 8.406, 18.131], [1.479, 4.881, 17.648], [0.08, 6.165, 18.36], [7.204, 8.917, 15.469], [3.026, 3.22, 15.011], [3.764, 9.694, 18.879], [6.914, 4.274, 18.273], [5.453, 5.29, 16.352], [5.714, 9.126, 13.207], [4.791, 0.921, 14.837], [4.901, 10.058, 16.501]]}, "structure_after_r2SCAN": {"cell_angstrom": [10.5, 10.5, 29.0], "elements": "O Si Si Si O O O Si O O O Si Si O Si O Si Si Si O Si O O Si O O O Si Si O O O O O Si O O Si O O Si O O O O Si O O Si O O O O Si O Si O O O Si Si O O Si O O O O O O O O O O O O O O O Hf O O O Hf O O O Hf O O Hf O Hf O O O O Hf O O O Hf O O Hf O O Hf Hf Hf O O O Hf O Hf O O O O O Hf Hf Hf Hf O O O Hf Hf O O Hf O O O Hf Hf Hf O Hf O O O Ag Ag Ag O Mo O O Mo O Ag Ag O O O O Ag O", "tags": "00111100000110111001000110100110001110100111110011010100111110001101111012212111111212121221211121122221122121122121221212122111122212221121222111111111111111111", "positions_angstrom": [[3.377, 3.662, 5.804], [4.443, 4.417, 6.788], [6.97, 6.324, 8.947], [2.498, 10.208, 11.9], [7.135, 6.922, 14.625], [9.805, 7.374, 11.851], [4.053, 10.207, 8.253], [3.452, 9.07, 7.25], [10.32, 10.194, 5.618], [0.429, 7.787, 6.901], [9.6, 4.135, 7.116], [4.278, 8.49, 13.529], [4.807, 10.294, 9.737], [0.727, 4.237, 5.161], [3.671, 3.287, 12.106], [5.472, 8.991, 10.502], [0.75, 7.65, 11.185], [1.226, 7.245, 8.25], [0.24, 4.218, 8.234], [2.241, 3.074, 11.314], [5.361, 7.169, 6.733], [0.87, 9.965, 8.073], [9.397, 2.346, 5.127], [6.526, 8.962, 11.775], [0.752, 1.316, 9.93], [4.699, 8.564, 6.346], [7.983, 2.374, 10.635], [9.644, 3.925, 5.529], [10.428, 0.563, 8.748], [1.462, 9.049, 11.516], [8.938, 0.216, 9.4], [4.219, 6.012, 6.666], [7.773, 5.666, 7.76], [6.551, 6.678, 5.741], [0.997, 2.071, 11.357], [4.727, 3.339, 10.862], [10.015, 3.851, 9.619], [0.819, 9.331, 6.573], [4.037, 2.29, 13.285], [2.749, 7.837, 8.088], [1.814, 3.294, 6.007], [8.162, 6.963, 9.799], [1.492, 0.909, 12.405], [3.252, 9.74, 13.237], [1.659, 3.705, 16.451], [3.25, 6.096, 11.8], [6.019, 4.172, 6.396], [0.948, 5.666, 8.346], [7.657, 0.798, 10.265], [6.136, 0.77, 9.585], [9.992, 1.498, 7.495], [7.223, 7.508, 11.992], [1.41, 1.772, 5.597], [4.677, 4.517, 9.754], [2.364, 9.515, 6.122], [7.235, 5.285, 6.251], [4.042, 7.359, 12.395], [3.552, 0.192, 10.75], [0.541, 7.762, 9.601], [9.093, 3.551, 10.935], [8.447, 6.646, 11.361], [4.112, 3.984, 8.313], [5.928, 7.349, 8.261], [10.37, 1.303, 5.913], [6.171, 5.141, 9.696], [10.172, 2.815, 11.927], [1.483, 3.366, 7.605], [7.522, 10.244, 11.528], [1.679, 6.44, 11.695], [8.546, 4.993, 11.511], [3.724, 5.72, 10.293], [8.346, 4.826, 5.134], [8.654, 5.485, 16.44], [3.632, 5.465, 22.099], [10.631, 0.214, 22.096], [8.743, 1.499, 20.16], [7.131, 7.993, 21.909], [2.156, 6.286, 16.69], [3.575, 1.807, 18.255], [3.431, 8.07, 19.837], [5.405, 7.053, 20.232], [1.888, 1.65, 20.251], [1.73, 9.438, 20.31], [10.632, 3.991, 23.485], [2.253, 10.394, 16.627], [8.88, 2.698, 23.856], [10.234, 3.886, 17.98], [1.882, 1.328, 22.379], [7.211, 3.929, 14.53], [5.381, 7.95, 23.864], [3.632, 3.99, 23.482], [3.994, 8.005, 14.998], [5.383, 1.327, 22.379], [4.251, 7.365, 18.039], [7.201, 6.884, 18.267], [7.033, 1.779, 18.129], [3.63, 2.739, 21.895], [8.613, 0.346, 18.382], [5.382, 1.6, 20.217], [1.885, 5.138, 23.916], [3.632, 0.212, 22.093], [8.882, 6.583, 22.396], [1.881, 2.697, 23.85], [8.875, 4.038, 20.106], [3.474, 8.736, 16.789], [8.882, 10.394, 23.913], [10.632, 5.467, 22.103], [7.352, 8.092, 19.777], [10.631, 9.247, 23.491], [1.995, 0.224, 18.692], [1.99, 6.758, 20.297], [5.382, 2.696, 23.851], [10.624, 2.743, 21.898], [8.866, 5.395, 18.576], [5.382, 5.137, 23.914], [0.392, 7.941, 19.679], [10.623, 7.994, 21.91], [8.879, 7.951, 23.871], [9.223, 9.067, 19.131], [7.13, 2.741, 21.896], [5.268, 4.187, 19.996], [8.881, 1.331, 22.381], [7.036, 3.005, 19.811], [5.384, 6.579, 22.392], [7.133, 3.99, 23.484], [6.793, 9.826, 18.97], [8.509, 0.3, 16.37], [10.606, 1.096, 18.392], [5.328, 0.66, 18.317], [3.632, 9.246, 23.488], [7.134, 5.466, 22.101], [1.883, 10.393, 23.91], [10.526, 2.789, 19.732], [5.381, 10.393, 23.911], [1.879, 7.951, 23.863], [8.884, 5.139, 23.917], [5.408, 5.664, 18.5], [3.493, 3.137, 19.774], [7.132, 9.245, 23.49], [1.638, 4.066, 19.608], [1.882, 6.58, 22.393], [7.133, 0.213, 22.096], [3.629, 7.991, 21.908], [8.949, 6.798, 20.24], [7.695, 2.045, 15.439], [1.825, 0.815, 14.797], [10.338, 2.253, 16.248], [3.497, 4.727, 18.288], [7.145, 5.419, 15.517], [3.524, 4.803, 12.733], [1.82, 8.526, 18.168], [1.651, 5.006, 17.705], [0.246, 6.283, 18.384], [7.352, 9.02, 15.58], [3.172, 3.278, 15.078], [3.924, 9.803, 18.894], [7.075, 4.389, 18.339], [5.591, 5.384, 16.414], [5.729, 9.176, 13.184], [4.898, 1.0, 14.871], [5.075, 10.141, 16.526]]}, "run_times": ["melt and quench of 2 cells with the learned potential PET-MAD, 64 runs (161 atoms): 1,907 to 6,423 s each on 4 vCPUs (AMD EPYC, Intel Xeon).", "r²SCAN relaxation, 124 runs (161 atoms): 119 to 1,151 s each on 16 vCPUs (AMD EPYC, Intel Xeon).", "HSE06 single point, 4 runs (161 atoms): 482 to 932 s each on 16 vCPUs (AMD EPYC, Intel Xeon)."]}